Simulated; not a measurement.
{"formula": "Cu7Te4", "space_group": "P-3m1", "property": "orbital make-up of the electronic states", "method": {"name": "r²SCAN, with Löwdin's projections of the states", "program": "our DFT code", "known_error": "In our tests on 61 crystals, our DFT code and VASP agreed within 0.05 eV on a centre and 1 point on a share nine times in ten, but another choice of orbitals often changes a share by 10 to 60% of itself, and typically moves a centre by 0.1 eV, or by 0.3 for an early metal's d and 0.7 for a metal's p."}, "notes": ["Our DFT code projects the states on free atoms' orbitals, made orthogonal by Löwdin's method, and our own script averages over energy, so counts and shares are approximate.", "A shell's centre is the mean energy of the middle 80% of its filled states, over all its element's atoms, and its marks are the means around their 10% and 90% points. Its count includes its share of the bonds, so a formally empty shell has one too.", "Energies are from the Fermi level, and states are counted down to −12 eV, or −17 for Te 5s and Te 5p. A shell may have gaps between its marks, so its centre is a mean and needn't be a level. Weight in a distant band can pull a mark far out, and the centre too.", "Densities of states are of both spins, and are converged to about 5%, except beside narrow peaks and in dips. Those at the Fermi level are averaged over about 0.1 eV, so beside a steep edge they take in its tail.", "The rest of the states lies in shells that aren't named, such as most elements' outer s, or in no orbital, as between the atoms. Most metals' empty p shells aren't projected on, so their neighbours' counts and shares take in part of that weight.", "These states are calculated without spin–orbit coupling, which would split Te 5p."], "caution": "The crystal's structure or ground state is in some doubt; see the notes after the results.", "values": {"filled_shells": {"Cu 3d": {"electrons_per_atom": 9.8, "centre_eV": -2.87, "lower_mark_eV": -4.2, "upper_mark_eV": -1.8}, "Te 5s": {"electrons_per_atom": 1.8, "centre_eV": -11.8, "lower_mark_eV": -12.7, "upper_mark_eV": -6.2}, "Te 5p": {"electrons_per_atom": 4.6, "centre_eV": -3.55, "lower_mark_eV": -6.1, "upper_mark_eV": -0.7}}, "states_at_the_fermi_level_per_eV_per_atom": 0.27, "mean_states_per_eV_per_atom_in_ranges_from_the_fermi_level": {"−1.5 to 0 eV": 0.56, "−0.3 to 0 eV": 0.35, "0 to 0.3 eV": 0.21, "0 to 1.5 eV": 0.16}, "shares_at_the_fermi_level_percent": {"Te 5p": 61, "Cu 3d": 33, "Te 5s": 1, "the rest": 6}, "states_at_the_fermi_level_per_eV_per_atom_of_its_element": {"Cu 3d": 0.14, "Te 5s": 0.005, "Te 5p": 0.46}}, "structure": {"cell": {"a": 8.283, "c": 7.301}, "sites": [["Cu", "2d", "1/3", "2/3", 0.1413], ["Cu", "6i", 0.1735, 0.8265, 0.5721], ["Cu", "6i", 0.4865, 0.5135, 0.3296], ["Te", "2d", "1/3", "2/3", 0.7654], ["Te", "6i", 0.152, 0.848, 0.2172]], "relaxed_in": "r²SCAN", "starting_structure": "a calculated one from the Open Quantum Materials Database"}, "ground_state": {"method": "r²SCAN", "program": "our DFT code", "energy_above_hull_meV_per_atom": 0, "magnetic_order": "none"}, "notes_on_the_results": {"notes": ["Within 1.5 eV of the Fermi level the density of states, per eV and atom and averaged over about 0.1 eV, is highest (0.97) at the lower end of that range. Within 1.5 eV of the Fermi level it is lowest (0.025) at +0.65 eV.", "The remaining notes are on the crystal's structure and ground state.", "Learned potentials relaxed some other structures of this formula and put them higher, and DFT didn't calculate them, so one may still be lower."]}, "run_times": {"this_property": ["Our DFT code, r²SCAN single point with density of states (22 atoms, 5×5×5 k-mesh, 9×9×9 k-mesh for the density of states): 94 s on 16 vCPUs (Intel Xeon)."]}}